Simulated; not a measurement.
{"formula": "CsZnAlAs2", "space_group": "Cmme", "property": "spin–orbit splittings at the band edges", "method": {"name": "r²SCAN with spin–orbit coupling", "program": "dft", "known_error": "In our tests on 11 semiconductors with no atom heavier than tellurium, r²SCAN's split-off energies were typically 5% under the measured ones (in Carrier and Wei, arXiv:cond-mat/0403409), while its gaps are usually too narrow, and its spin splittings have had only one test against measurement (Sakano et al., arXiv:1205.3005)."}, "notes": ["The bands, and so the gap, were made self-consistent with spin–orbit coupling, with no atom moved.", "The crystal has an inversion, which with time reversal keeps every level twofold, so no band's spins are split.", "Coordinates of k are in the reciprocal axes of the conventional cell.", "The remaining notes are on the crystal's structure and ground state.", "The gap in r²SCAN+rVV10 is typically 20 to 30% too narrow, by our tests."], "structure": {"cell": {"a": 6.164, "b": 14.785, "c": 6.17}, "sites": [["Cs", "4g", 0, 0.25, 0.2342], ["Zn", "4c", 0, 0, 0], ["Al", "4b", 0.25, 0, 0.5], ["As", "8m", 0, 0.1002, 0.7121]], "relaxed_in": "r²SCAN+rVV10", "starting_structure": "a calculated one from the Alexandria database"}, "values": {"r²SCAN_gap_without_the_coupling_eV": 1.26, "r²SCAN_gap_with_the_coupling_eV": 1.23, "valence_top_at": "Γ", "conduction_bottom_at": "zone-boundary point k = (0, 1, 0)", "valence_spin_splitting_meV": 0, "valence_spin_splitting_coefficient_α_eV_Å": 0, "conduction_spin_splitting_meV": 0, "conduction_spin_splitting_coefficient_α_eV_Å": 0}, "ground_state": {"method": "r²SCAN+rVV10", "program": "dft", "energy_above_hull_meV_per_atom": 70, "magnetic_order": "none"}, "notes_on_the_results": {"notes": ["Without the coupling, neither edge is a threefold level that lies clear of the other bands, so no split-off energy is given.", "The remaining notes are on the crystal's structure and ground state.", "The crystal lies 70 meV per atom above another structure of this formula, one from our own calculations in space group I-4m2."]}, "run_times": {"this_property": ["r²SCAN single point, 2 runs (10 atoms): 7 s (36 k-points) and 12 s (144 k-points) on 4 vCPUs.", "r²SCAN single point with band energies, 2 runs (10 atoms, 36 k-points): 6 s (bands at 8 k-points) and 16 s (bands at 63 k-points) on 4 vCPUs (AMD EPYC).", "r²SCAN+SOC single point with band energies (10 atoms, 36 k-points, with a search for the band edges over many further k-points): 11 s on 16 vCPUs (AMD EPYC).", "Together these used 5.7 vCPU-minutes."]}}